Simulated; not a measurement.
{"formula": "HgBeTe2", "space_group": "I-42d", "property": "point defect", "of": {"defect": "interstitial Be"}, "method": {"name": "r²SCAN+rVV10 supercell at one k-point, searched from several starting structures in PBEsol, corrected for its size, and set against HSE06's band edges", "program": "VASP 6.6.1, with our DFT code for the band edges and the permittivity, and pydefect 0.10.1 for the correction", "known_error": "This sort of defect wasn't checked systematically, but donors' levels deeper than 0.1 eV were 0.4 eV from measured ones on average, and anion vacancies' 0.6 eV; formation energies were 0.5 eV off for Schottky and Frenkel pairs, nearly all in halides, and a like calculation of neutral oxygen vacancies was 0.8 eV off."}, "notes": ["Charges from +2 to 0 were calculated, in a supercell of 48 atoms whose images lie 11.3 Å apart. There, at one mean-value k-point, away from Γ, VASP relaxed seven defect structures with PBEsol, and then, with r²SCAN+rVV10, the best at each charge that the defect held. A relaxation stops, often at its first step in the second functional, once it is predicted to gain under 4 meV more in the first or 8 meV in the second, and that gain is counted. One that runs out of steps may have up to 50 meV left. The size correction (after Kumagai and Oba) uses a static permittivity of 14.5 to 15.0 by axis.", "Each charge's spin was chosen at a k-point that splits degenerate levels, and in PBEsol unless another came close there, so a higher one may be the true one. Only its likeliest places were calculated, so a lower one may have been missed. Only the nearest neighbours are listed, so longer bonds may be left out.", "The remaining notes are on the crystal's structure and ground state.", "The gap in r²SCAN+rVV10 is typically 20 to 30% too narrow, by our tests.", "With spin–orbit coupling a gap in r²SCAN+rVV10 is usually too narrow, so it needn't be nearer the real one than the gap without."], "caution": "Some of these results are doubtful; see the notes after them.", "structure": {"cell": {"a": 6.127, "c": 11.804}, "sites": [["Hg", "4a", 0, 0, 0], ["Be", "4b", 0, 0, 0.5], ["Te", "8d", 0.3021, 0.25, 0.125]], "relaxed_in": "r²SCAN+rVV10", "starting_structure": "a calculated one from the Alexandria database"}, "values": {"host_band_gap_eV": 1.91, "stable_charges": [2, 0], "further_charges_may_be_stable": true, "transition_levels": [{"charges": "+2/0", "above_valence_band_eV": 0.74, "below_conduction_band_eV": 1.17}], "formation_energy_with_fermi_level_at_valence_band_top_eV": {"+2": 0.98, "+1": 1.9, "0": 2.46}, "formation_energy_with_fermi_level_in_mid_gap_eV": 2.46, "growth_for_these_energies": {"favours_the_defect": "most", "chemical_potentials_from_elements_at_0_K_eV": {"Be": -0.6}, "in_equilibrium_with": ["the phases into which the crystal would decompose, in its place", "elemental Hg", "solid BeTe from the Materials Project", "solid HgTe from the Materials Project"]}, "opposite_growth": {"chemical_potentials_from_elements_at_0_K_eV": {"Be": -0.92}, "in_equilibrium_with": ["the phases into which the crystal would decompose, in its place", "elemental Te", "solid BeTe from the Materials Project"], "adds_to_formation_energy_eV": 0.32}, "capture_of_a_carrier": {"charge_before": 2, "captures": "electron", "zero_phonon_line_eV": 0.99, "relaxation_energy_eV": 0.6, "mean_phonon_energy_meV": null, "huang_rhys_factor": null, "classical_barrier_to_nonradiative_capture_eV": null, "emission_peak_if_radiative_eV": null, "emission_width_at_300_K_eV": null}}, "ground_state": {"method": "r²SCAN+rVV10", "program": "our DFT code", "energy_above_hull_meV_per_atom": 13, "magnetic_order": "none"}, "notes_on_the_results": {"notes": ["Aligned by the mean electrostatic potential, HSE06's valence-band top lies 0.24 eV below r²SCAN+rVV10's, and its conduction-band bottom 0.22 eV above r²SCAN+rVV10's, whose gap is 1.44 eV with the supercell's settings. These values leave out spin–orbit coupling, which narrows the ground state's gap by 0.27 eV. Unless it is said below, a deep level stays put while those edges move, so its depth changes by that edge's shift.", "The level (+2/0) takes more than one electron at once (negative U), and there the charge +1 lies 0.18 eV higher.", "At a charge of +2, it has 3 Te at 2.41 Å, 2 Be at 2.71 Å and 1 Hg at 2.84 Å. At a charge of 0, it has 1 Hg at 2.21 Å and 3 Te at 2.43 to 2.50 Å, and one Hg atom has moved 1.6 Å away from it.", "These energies put the crystal 13 meV per atom above its competing phases of other formulas, which is within the functional's error, so it is taken as level with them, which narrows the chemical potentials' range or fixes them. From its element at 0 K, whatever else that would form, it costs 0.60 eV less.", "At a charge of +2 the defect can capture an electron from the conduction-band bottom, which frees 0.99 eV. The atoms then rearrange, by 31.5 amu^½ Å in mass-weighted distance, and give 0.60 eV to phonons, so the emission peaks at 0.39 eV. Of that relaxation, 0.07 eV is the correction for the cell's size, mostly for the ions' polarisation beyond it. The motion and its forces are only those within the cell. An atom moves by 1.5 Å or more, so that distance is too long if a like site lies nearer. By the forces that set off that motion, the phonons' mean energy is 8 meV, and so the Huang–Rhys factor is 74. That makes the band 0.16 eV wide at half its height in the cold, and 0.42 eV at 300 K. The two states' parabolas cross 0.06 eV up, which is the classical barrier to capture without light. Any error in HSE06's gap passes into these energies. This capture is at the level (+2/+1), 0.92 eV above the valence-band top and 0.99 eV below the conduction-band bottom. That isn't among the levels above, since the state at a charge of +1 misses being stable by 0.18 eV where it comes nearest. In that state, with one unpaired electron and 58% of the atoms' spin on one Te and one Hg, it has 1 Hg at 2.35 Å and 3 Te at 2.44 to 2.49 Å, and one Hg atom has moved 1.9 Å away from it. One pair of parabolas doesn't describe so long a move, so the phonons' energy, the Huang–Rhys factor and the barrier can't be trusted. By these energies so much of what the capture frees goes to phonons that it would hardly give light, so its peak and width are only for information. In our tests in GaN, this method's emission peaks were 0.15 to 0.9 eV too low.", "No run was made at a negative charge, since the search stops where PBEsol shows no level of the defect's own for more electrons, so such a state isn't ruled out."]}, "run_times": {"this_property": ["Our DFT code, r²SCAN single point, 2 runs (8 atoms): 9 s (75 k-points) and 15 s (200 k-points) on 4 vCPUs (AMD EPYC).", "Our DFT code, r²SCAN single point with band energies, 3 runs (8 atoms): from 8 s (5×5×5 k-mesh, bands at 4 k-points) to 14 s (75 k-points, bands at 19 k-points) on 4 vCPUs (AMD EPYC), summing to 36 s.", "Our DFT code, HSE06 single point with band energies (8 atoms, 75 k-points, bands at 3 k-points): 49 s on 16 vCPUs (AMD EPYC).", "Our DFT code, r²SCAN DFPT Γ-point phonons, permittivity and Born charges with their ground state (8 atoms, 5×5×5 k-mesh, 7×7×7 k-mesh for the density and further k-points of its own for the field's response): 84 s on 16 vCPUs (AMD EPYC).", "pydefect, finite-size charge corrections, 9 runs: 2 to 3 s each on 4 vCPUs, summing to 20 s.", "Its runs, timed or not, include those on the perfect crystal, and any on an element, but not those behind its hull of competing phases."]}}